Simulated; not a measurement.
{"series": "Permittivity and gap: anatase TiO₂ with 2 Ga for Ti in 16 formula units, made neutral, in the lowest arrangement found, stress-free", "what_changes": "what makes it neutral", "about": "These values are gathered from the members' own records, and the series may have further members that aren't given here. A pair of members is compared in the methods that have both. The methods disagree on it if two put it in opposite orders, each by more than any stated margin, and it's otherwise too close to tell if one is within that margin. Signs are counted likewise. A percentage is null where the mean size is within the margin. Agreement between methods doesn't show that they're right.", "quantities": [{"quantity": "1000 over the mean static permittivity", "methods_and_checks": ["DFT in VASP at 0 K, in small ordered cells, from structures that the learned potential PET-MAD proposed. Each functional has its own relaxations. A ferroelectric cell's permittivity is that of one frozen domain. So a dopant or strain that makes it more polar can lower it here, and yet raise it at room temperature, by bringing the Curie point nearer. No such permittivity has a check against measurements. Of the checks against measurements that bear on such cells, r²SCAN+rVV10 passed 1 and missed 3, as the members' records say. It missed the check of changes with doping and alloying. A doped cell is one arrangement in one shape of cell, either of which can decide the sign of a change."], "members": [{"member": "1 Mo for Ti", "note": "As the cell repeats, its added Ga and Mo atoms form endless sheets of sites under 4 Å apart.", "r²SCAN+rVV10": 25.2, "PBEsol": 23.4, "LDA": 27.2}, {"member": "1 O vacancy", "note": "Its own record lists a doubt.", "r²SCAN+rVV10": 26.6, "PBEsol": 24.8, "LDA": 29.1}, {"member": "1 W for Ti", "note": "As the cell repeats, its added Ga and W atoms form endless sheets of sites under 4 Å apart.", "r²SCAN+rVV10": 25.4, "PBEsol": 23.4, "LDA": 27.5}], "agreement": {"margin": 0.4, "all methods": {"on_each_member's_sign": {"agree": 3, "disagree": 0}, "on_each_pair's_order": {"agree": 2, "disagree": 0, "too_close_to_tell": 1}}, "PBEsol against r²SCAN+rVV10": {"on_each_member's_sign": {"agree": 3, "disagree": 0}, "on_each_pair's_order": {"agree": 2, "disagree": 0, "too_close_to_tell": 1}, "mean_difference": -1.87, "mean_absolute_difference_as_percent_of_the_mean_size": 7.3, "mean_absolute_difference_in_changes_between_members_as_percent_of_their_mean_size": 14.3}, "LDA against r²SCAN+rVV10": {"on_each_member's_sign": {"agree": 3, "disagree": 0}, "on_each_pair's_order": {"agree": 2, "disagree": 0, "too_close_to_tell": 1}, "mean_difference": 2.2, "mean_absolute_difference_as_percent_of_the_mean_size": 8.5, "mean_absolute_difference_in_changes_between_members_as_percent_of_their_mean_size": 35.7}}}, {"quantity": "the permittivity between fields of ±1 MV/cm along the most polarisable axis", "methods_and_checks": ["DFT in VASP at 0 K, in small ordered cells, from structures that the learned potential PET-MAD proposed. Each functional has its own relaxations. Of the checks against measurements that bear on such cells, r²SCAN+rVV10 passed none and missed 1, as the members' records say. A doped cell is one arrangement in one shape of cell, either of which can decide the sign of a change."], "members": [{"member": "1 Mo for Ti", "note": "As the cell repeats, its added Ga and Mo atoms form endless sheets of sites under 4 Å apart.", "r²SCAN+rVV10": 47.3, "PBEsol": 50.9, "LDA": 43.1}, {"member": "1 O vacancy", "note": "Its own record lists a doubt.", "r²SCAN+rVV10": 51.3, "PBEsol": 55.3, "LDA": 44.9}, {"member": "1 W for Ti", "note": "As the cell repeats, its added Ga and W atoms form endless sheets of sites under 4 Å apart.", "r²SCAN+rVV10": 47.0, "PBEsol": 51.2, "LDA": 42.9}], "agreement": {"margin": 1.3, "all methods": {"on_each_member's_sign": {"agree": 3, "disagree": 0}, "on_each_pair's_order": {"agree": 2, "disagree": 0, "too_close_to_tell": 1}}, "PBEsol against r²SCAN+rVV10": {"on_each_member's_sign": {"agree": 3, "disagree": 0}, "on_each_pair's_order": {"agree": 2, "disagree": 0, "too_close_to_tell": 1}, "mean_difference": 3.93, "mean_absolute_difference_as_percent_of_the_mean_size": 8.1, "mean_absolute_difference_in_changes_between_members_as_percent_of_their_mean_size": 14.0}, "LDA against r²SCAN+rVV10": {"on_each_member's_sign": {"agree": 3, "disagree": 0}, "on_each_pair's_order": {"agree": 2, "disagree": 0, "too_close_to_tell": 1}, "mean_difference": -4.9, "mean_absolute_difference_as_percent_of_the_mean_size": 10.1, "mean_absolute_difference_in_changes_between_members_as_percent_of_their_mean_size": 53.5}}}, {"quantity": "the gap, in eV", "methods_and_checks": ["DFT in VASP at 0 K, in small ordered cells, from structures that the learned potential PET-MAD proposed. Each functional has its own relaxations, but for the hybrids and any G₀W₀, which are on the r²SCAN+rVV10 structures. Of the checks against measurements that bear on such cells, HSE06 passed 1 and missed none, as the members' records say. A doped cell is one arrangement in one shape of cell, either of which can decide the sign of a change."], "members": [{"member": "1 Mo for Ti", "note": "As the cell repeats, its added Ga and Mo atoms form endless sheets of sites under 4 Å apart.", "r²SCAN+rVV10": 2.64, "PBEsol": 2.24, "LDA": 2.21, "HSE06": 3.79, "dielectric-dependent hybrid": 3.66}, {"member": "1 O vacancy", "note": "Its own record lists a doubt.", "r²SCAN+rVV10": 2.75, "PBEsol": 2.34, "LDA": 2.33, "HSE06": 3.92, "dielectric-dependent hybrid": 3.87}, {"member": "1 W for Ti", "note": "As the cell repeats, its added Ga and W atoms form endless sheets of sites under 4 Å apart.", "r²SCAN+rVV10": 2.63, "PBEsol": 2.22, "LDA": 2.2, "HSE06": 3.78, "dielectric-dependent hybrid": 3.68}], "agreement": {"margin": 0.02, "all methods": {"on_each_member's_sign": {"agree": 3, "disagree": 0}, "on_each_pair's_order": {"agree": 2, "disagree": 0, "too_close_to_tell": 1}}, "PBEsol against r²SCAN+rVV10": {"on_each_member's_sign": {"agree": 3, "disagree": 0}, "on_each_pair's_order": {"agree": 2, "disagree": 0, "too_close_to_tell": 1}, "mean_difference": -0.407, "mean_absolute_difference_as_percent_of_the_mean_size": 15.2, "mean_absolute_difference_in_changes_between_members_as_percent_of_their_mean_size": 8.3}, "LDA against r²SCAN+rVV10": {"on_each_member's_sign": {"agree": 3, "disagree": 0}, "on_each_pair's_order": {"agree": 2, "disagree": 0, "too_close_to_tell": 1}, "mean_difference": -0.427, "mean_absolute_difference_as_percent_of_the_mean_size": 16.0, "mean_absolute_difference_in_changes_between_members_as_percent_of_their_mean_size": 8.3}, "HSE06 against r²SCAN+rVV10": {"on_each_member's_sign": {"agree": 3, "disagree": 0}, "on_each_pair's_order": {"agree": 2, "disagree": 0, "too_close_to_tell": 1}, "mean_difference": 1.16, "mean_absolute_difference_as_percent_of_the_mean_size": 43.3, "mean_absolute_difference_in_changes_between_members_as_percent_of_their_mean_size": 16.7}, "dielectric-dependent hybrid against r²SCAN+rVV10": {"on_each_member's_sign": {"agree": 3, "disagree": 0}, "on_each_pair's_order": {"agree": 2, "disagree": 0, "too_close_to_tell": 1}, "mean_difference": 1.06, "mean_absolute_difference_as_percent_of_the_mean_size": 39.8, "mean_absolute_difference_in_changes_between_members_as_percent_of_their_mean_size": 83.3}}}]}